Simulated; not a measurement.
{"what": "The passage of one H₂ molecule from the gas through monolayer 1H-WSe₂ with two Se vacancies, one in each face and as close as they can be.", "series": ["Gases through monolayer 1H-WSe₂ with two Se vacancies, one in each face and as close as they can be (the gas changes)", "H₂ through openings in monolayer 1H-WSe₂ (the opening changes)", "H₂ through sheets with two chalcogen vacancies, one in each face and as close as they can be (the sheet changes)"], "method": "Plane-wave PAW DFT in VASP 6.6.1, with Gaussian smearing of 0.01 eV, and a correction of the energy for the cell's dipole. Structures, and every value that names no other method, are from r²SCAN+rVV10 on Γ alone, at its own lattice constant. Structures, paths and vibrations are on quicker settings (450 eV, coarser grids and softer datasets), and the values under energies are single points at 500 eV. At each minimum and top the next lower total moment was tried too. So was the next higher, if the free guest and the empty sheet have that much, if moments were opposed, or if the gap for turning a spin was under 1.2 eV. Where a low-lying state had two or more unpaired electrons on separate atoms, one start with those opposed was tried as well. The values of HSE06+D3(BJ), rev-vdW-DF2, RPBE+D3(0) are single points at those structures, from r²SCAN+rVV10's lowest spin state and any of another total within 0.4 eV, and not their own minima or saddles. D3 is added by the library dftd3, with no three-body term. Each value under energies includes the change that r²SCAN+rVV10 gave on a shifted 2×2 k-mesh. The periodic cell is neutral, with one guest, and the sheet free-standing, with no substrate or field. Spin is collinear, with no spin–orbit coupling. Energies are static, with no zero-point or thermal terms, except where they say so.", "search": "The learned potential PET-MAD-S 1.6 proposed the structures. It relaxed the gas from 36 random places and turns within the sheet, each at a fixed height and within 2.1 Å of the defect's middle, and from ten above it. From 4 of the lowest of those in which the gas and the sheet stayed whole, it pulled the gas out to both sides, which gave 2 whole ways through. r²SCAN+rVV10 followed the lowest from end to end, by our own optimiser: each image was relaxed across the path, with a spring to its proposed place, and the saddles of any highest humps were then converged with no spring. A saddle's order was tested only in the gas's own vibrations. Minima were relaxed in r²SCAN+rVV10 with every atom free and the cell fixed. No way was tried on which the gas comes out in pieces or changes atoms with the sheet, and reactions weren't searched for, so a lower route or minimum may exist.", "lab_check": "This kind missed four of its five marks against measurements, in r²SCAN+rVV10, one of them only for want of two rates. The barriers out of bilayer silica's cage for Ar, Kr and Xe are 1% under, 11% over and 22% over those that we infer from release temperatures on Ru (Zhong et al., Adv. Funct. Mater. 29, 1806583), so their rise from Ar to Xe is 57% too steep. Ten wells on graphene are 19% deeper in all than values scaled from graphite's, and neon's twice as deep. Three wells' heights are within 4%. Of twelve measured limits on rates through perfect sheets, ten are met, and for two we have no rate. We found no measured barrier for a known vacancy, boundary or hole, so those are unchecked.", "known_errors": "The search can miss a lower path or minimum. Eight random cases were searched again, harder and from another seed: seven gave the same within 2 meV, and one a top 16% higher. In cells 1.8 times as large, three cases on graphene and h-BN had tops and wells within 7%. The other functionals are at the main one's lattice constant, so part of their spread is strain. In graphene and h-BN, RPBE gains about 0.8 eV for each Å by which the sheet's bonds lengthen in all, which can be most of a low barrier, and rev-vdW-DF2 a third of that. On the chalcogenides that turns the relaxations' noise into up to 0.01 eV, or all of helium's well. ", "definitions": "Energies count from the free, relaxed gas and the empty sheet, unless they say otherwise. The path runs from above the sheet to below it. A height is that of the gas's centre of mass over the sheet's middle plane, as that lies about the opening. A well is a minimum in which the gas is whole, and none of its atoms lies within 1.2 times their covalent radii's sum of one of the sheet's. A minimum that fails that test counts as bonded, but for a noble gas's. The energy that is simply called the well's is that of the lowest before the path's first hump, or where the faces are alike, of any deeper one after its last, whose mirror image would come first. One within the opening is any between the first and last humps, and can lie outside the sheet. The contacts are the shortest, and the tightest for the atoms' covalent radii, and needn't be whole shells. An element's widening is the mean move, away from the gas and within the sheet's plane, of its atom that is nearest to the gas and any up to 0.3 Å further. A tilt is the angle of the molecule's axis from the upward normal.", "empty_sheet": {"cell": "W27Se52", "lattice_constant_A": 3.304, "faces_are_alike": true, "widest_straight_channel_radius_to_the_nuclei_A": 1.79, "cell_moment_muB": 0, "gap_between_the_cells_levels_at_Γ_eV": {"r²SCAN+rVV10": 1.29, "HSE06+D3(BJ)": 1.69}, "about": "It was relaxed from the lowest form that an earlier search, in our DFT code, had found from starts near the plain cut. One whose atoms have hopped to other sites could be lower.", "largest_move_as_the_opening_relaxed_A": 0.29}, "free_gas": {"bonds_A": ["H–H 0.742"], "moment_muB": 0}, "outcome": "The gas bonds to the opening on its way, so it may stay there, and block it or react further, instead of passing. On the way one of the gas's own bonds stretches to 2.1 Å, and then forms again. The search met a minimum in which the gas has broken, 0.45 eV under the free gas in r²SCAN+rVV10, which includes any change in the sheet's own form.", "energies": {"top_over_the_free_gas_eV": {"r²SCAN+rVV10": 1.06, "HSE06+D3(BJ)": 0.94, "rev-vdW-DF2": 1.06, "RPBE+D3(0)": 1.02}, "well_over_the_free_gas_eV": {"r²SCAN+rVV10": -0.076, "HSE06+D3(BJ)": -0.115, "rev-vdW-DF2": -0.088, "RPBE+D3(0)": -0.118}, "bonded_minimum_over_the_free_gas_eV": {"r²SCAN+rVV10": -0.45, "HSE06+D3(BJ)": -0.75, "rev-vdW-DF2": -0.33, "RPBE+D3(0)": -0.26}, "top_over_the_well_eV": {"r²SCAN+rVV10": 1.14, "HSE06+D3(BJ)": 1.06, "rev-vdW-DF2": 1.15, "RPBE+D3(0)": 1.14}}, "agreement": {"top_over_the_free_gas": "The 4 functionals span 0.12 eV (11% of r²SCAN+rVV10's value), and agree on the sign.", "well_over_the_free_gas": "The 4 functionals span 0.042 eV (55% of r²SCAN+rVV10's value), and agree on the sign."}, "the_gas's_vibrations_per_cm": {"about": "Harmonic, with the sheet held still, and negative where imaginary. Those under about 100 are within the noise.", "free": [4417], "at_the_top": [436, 532, 641, 1096, 3500], "along_the_path": -684}, "what_zero_point_energy_would_add_to_the_top_eV": 0.111, "well_before_the_top": {"height_A": 3.83, "from_the_axis_A": 0.0, "tilt_degrees": 1, "own_bonds_A": ["H–H 0.745"], "closest_contacts_A": ["H to W 3.82", "H to W 3.82", "H to W 3.82", "H to Se 3.64", "H to Se 3.64", "H to Se 3.64"], "bader_charge_e": -0.01, "largest_move_of_a_sheet_atom_A": 0.0, "cell_moment_muB": 0, "gap_between_the_cells_levels_at_Γ_eV": {"r²SCAN+rVV10": 1.29, "HSE06+D3(BJ)": 1.68}}, "bonded_minimum": {"height_A": 0.0, "from_the_axis_A": 0.03, "tilt_degrees": 0, "own_bonds_A": ["H–H 1.993"], "closest_contacts_A": ["H to W 1.98", "H to W 1.98", "H to W 1.99", "H to W 1.99", "H to W 2.01", "H to W 2.02"], "bader_charge_e": -0.82, "largest_move_of_a_sheet_atom_A": 0.21, "cell_moment_muB": 0, "gap_between_the_cells_levels_at_Γ_eV": {"r²SCAN+rVV10": 0.73, "HSE06+D3(BJ)": 1.23}}, "top_of_the_path": {"height_A": 2.02, "from_the_axis_A": 0.69, "tilt_degrees": 61, "own_bonds_A": ["H–H 0.793"], "closest_contacts_A": ["H to W 2.09", "H to W 2.13"], "bader_charge_e": -0.07, "widening_A": {"W": -0.01}, "largest_move_of_a_sheet_atom_A": 0.2, "cell_moment_muB": 0, "gap_between_the_cells_levels_at_Γ_eV": {"r²SCAN+rVV10": 0.78, "HSE06+D3(BJ)": 1.17}, "energy_of_deforming_the_sheet_alone_eV": 0.3}, "path": {"about": "In r²SCAN+rVV10 on the quicker settings and the coarser mesh, with the smearing's entropy. Here energies count from the first image, in which the gas is already near the sheet, at about -0.04 eV from the free gas. The images include the saddles that were climbed. The others are only roughly relaxed, on springs, and can lie a few per cent over those. Of two humps that mirror each other only one was climbed. ", "images_height_A": [4.87, 4.26, 3.66, 3.23, 2.74, 2.02, 1.58, 1.11, 0.63, 0.18, -0.03, -0.33, -0.76, -1.11, -1.24, -1.35, -1.43, -1.95, -2.51, -3.07, -3.66, -4.26, -4.87], "images_eV": [0.0, -0.02, -0.03, 0.02, 0.32, 1.09, 0.76, 0.41, 0.33, -0.26, -0.42, -0.23, 0.18, -0.01, -0.19, -0.07, 0.54, 1.07, 0.56, 0.09, -0.03, -0.02, 0.0], "images_tilt_degrees": [4, 4, 4, 15, 44, 61, 61, 49, 25, 12, 3, 25, 48, 77, 89, 78, 57, 62, 43, 33, 33, 33, 33], "saddles": [{"height_A": 2.02, "eV": 1.09}]}, "structures": {"about": "Cartesian positions in Å, from r²SCAN+rVV10, of the guest and then of 24 of the sheet's atoms about its way.", "cell": [[14.869, 8.585, 0.0], [-14.869, 8.585, 0.0], [0.0, 0.0, 17.0]], "empty": ["W 3.25 -1.88 0.00", "W 1.40 0.81 0.00", "Se 3.16 0.02 1.65", "Se 3.16 0.02 -1.65", "W 4.90 0.95 0.00", "W -1.40 0.81 0.00", "W -3.28 3.76 0.00", "Se -1.60 2.73 1.65", "Se -1.60 2.73 -1.65", "W 0.00 3.75 0.00", "Se 1.60 2.73 1.65", "Se 1.60 2.73 -1.65", "W 3.28 3.76 0.00", "Se 4.94 2.85 1.66", "Se 4.94 2.85 -1.66", "W -3.25 -1.88 0.00", "Se -1.56 -2.75 1.65", "Se -1.56 -2.75 -1.65", "W 1.62 -4.72 0.00", "W 0.00 -1.62 0.00", "Se 1.56 -2.75 1.65", "Se 1.56 -2.75 -1.65", "Se -3.16 0.02 1.65", "Se -3.16 0.02 -1.65"], "well_before_the_top": ["H -0.01 0.00 4.21", "H 0.01 0.00 3.46", "W 3.25 -1.88 0.00", "W 1.40 0.81 0.00", "Se 3.16 0.02 1.65", "Se 3.16 0.02 -1.65", "W 4.90 0.96 0.00", "W -1.40 0.81 0.00", "W -3.28 3.76 0.00", "Se -1.60 2.73 1.65", "Se -1.60 2.73 -1.65", "W 0.00 3.75 0.00", "Se 1.60 2.73 1.65", "Se 1.60 2.73 -1.65", "W 3.28 3.76 0.00", "Se 4.94 2.85 1.66", "Se 4.94 2.85 -1.66", "W -3.25 -1.88 0.00", "Se -1.56 -2.74 1.65", "Se -1.56 -2.75 -1.65", "W 1.62 -4.72 0.00", "W 0.00 -1.61 0.00", "Se 1.56 -2.74 1.65", "Se 1.56 -2.75 -1.65", "Se -3.16 0.02 1.65", "Se -3.16 0.02 -1.65"], "bonded_minimum": ["H -0.02 0.01 1.00", "H -0.02 0.01 -1.00", "W 3.30 -1.90 0.00", "W 1.56 0.67 0.00", "Se 3.25 -0.02 1.69", "Se 3.25 -0.02 -1.70", "W 4.91 0.93 0.00", "W -1.54 0.89 0.00", "W -3.30 3.79 0.00", "Se -1.65 2.78 1.66", "Se -1.65 2.78 -1.66", "W -0.06 3.77 0.00", "Se 1.58 2.71 1.61", "Se 1.58 2.71 -1.61", "W 3.26 3.77 0.00", "Se 4.92 2.85 1.66", "Se 4.92 2.85 -1.65", "W -3.30 -1.84 0.00", "Se -1.55 -2.72 1.61", "Se -1.55 -2.72 -1.61", "W 1.65 -4.71 0.00", "W 0.20 -1.69 0.00", "Se 1.64 -2.80 1.69", "Se 1.64 -2.80 -1.70", "Se -3.24 0.03 1.66", "Se -3.24 0.03 -1.66"], "top_of_the_path": ["H 0.90 0.52 2.25", "H 0.30 0.18 1.86", "W 3.25 -1.88 0.05", "W 1.39 0.80 0.20", "Se 3.30 0.01 1.72", "Se 3.11 0.05 -1.53", "W 4.94 0.98 0.03", "W -1.47 0.76 -0.02", "W -3.28 3.76 -0.01", "Se -1.63 2.70 1.65", "Se -1.58 2.73 -1.64", "W -0.01 3.75 0.05", "Se 1.66 2.85 1.72", "Se 1.60 2.67 -1.53", "W 3.32 3.79 0.03", "Se 4.98 2.88 1.68", "Se 4.94 2.85 -1.66", "W -3.27 -1.89 -0.04", "Se -1.61 -2.76 1.64", "Se -1.58 -2.77 -1.69", "W 1.62 -4.72 -0.01", "W -0.08 -1.65 -0.02", "Se 1.53 -2.76 1.65", "Se 1.58 -2.73 -1.64", "Se -3.19 -0.01 1.64", "Se -3.19 0.02 -1.69"]}, "run_times": ["r²SCAN+rVV10 relaxations of the perfect sheet's unit in VASP, at eight lattice constants (3 atoms): 619 s on 32 vCPUs (AMD EPYC).", "r²SCAN+rVV10 relaxation in VASP, with any trials of other spin states, 7 runs (79 to 81 atoms): 559 to 2,837 s each on 32 vCPUs (AMD EPYC, Intel Xeon).", "r²SCAN+rVV10 relaxation in VASP, with any trials of other spin states (2 atoms): 126 s on 8 vCPUs (AMD EPYC).", "a search for resting places and paths, by the learned potential PET-MAD-S 1.6 (81 atoms): 979 s on 8 vCPUs (AMD EPYC).", "r²SCAN+rVV10 relaxation of one image across its path, in VASP, 23 runs (81 atoms): 452 to 2,599 s each on 16 vCPUs (AMD EPYC, Intel Xeon).", "r²SCAN+rVV10 search for a saddle in VASP, with the guest's vibrations and any trials of other spin states there (81 atoms): 2,202 s on 32 vCPUs (AMD EPYC).", "single points in VASP, with any trials of other spin states, by r²SCAN+rVV10, rev-vdW-DF2, RPBE+D3(0), 4 runs (79 to 81 atoms): 3,342 to 7,736 s each on 16 vCPUs (AMD EPYC).", "single points in VASP, with any trials of other spin states, by r²SCAN+rVV10, HSE06+D3(BJ), 4 runs (79 to 81 atoms): 3,016 to 10,563 s each on 32 vCPUs (AMD EPYC).", "single points in VASP, with any trials of other spin states, by r²SCAN+rVV10 (79 atoms): 3,453 s on 16 vCPUs (AMD EPYC).", "the guest's vibrations by finite differences, in r²SCAN+rVV10, in VASP (2 atoms): 444 s on 8 vCPUs (Intel Xeon).", "single points in VASP, with any trials of other spin states, by r²SCAN+rVV10, rev-vdW-DF2, RPBE+D3(0) (2 atoms): 279 s on 8 vCPUs (AMD EPYC).", "single points in VASP, with any trials of other spin states, by r²SCAN+rVV10, HSE06+D3(BJ) (2 atoms): 165 s on 8 vCPUs (AMD EPYC).", "single points in VASP, with any trials of other spin states, by r²SCAN+rVV10 (2 atoms): 59 s on 8 vCPUs (Intel Xeon)."]}